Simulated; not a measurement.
{"formula": "Rb3AcNp2Te6", "space_group": "C2/m", "property": "refractive index and optical absorption", "method": {"name": "r²SCAN+rVV10 by independent particles, moved to HSE06's gap, without excitons, local fields, phonons or spin–orbit coupling", "program": "dft", "known_error": "We have no test on magnets, and in our tests on 54 other crystals with direct gaps over 1.2 eV, it missed the refractive index measured below the gap by 3% on average."}, "notes": ["Spin–orbit coupling, which is left out, splits a partly filled f shell, and may change the gap and this spectrum markedly.", "The onsets share the error of HSE06's gap. We have no test on such magnets, and in our tests on four magnetic dioxides of actinides HSE06 missed the measured gap by 0.3 eV on average.", "Coordinates of k are in the reciprocal axes of the conventional cell.", "The remaining notes are on the crystal's structure and ground state.", "A partly filled 5f shell has several states in r²SCAN, and a calculation can end in one that is up to 0.1 eV per atom above the lowest, with another gap and another ranking of the magnetic orders.", "The ground state's moments on neptunium are the spins alone, without the orbital moments that spin–orbit coupling brings. The real moments on neptunium, and their order, may be quite different, or they may vanish.", "Spin–orbit coupling, which is left out, splits the 5f bands of neptunium, and may change the band gap markedly.", "With moments on an open 5f shell, the gap in r²SCAN+rVV10 was typically one to two thirds of HSE06's in our tests, both without spin–orbit coupling, which may narrow them.", "r²SCAN+rVV10 can choose the wrong magnetic order, or give one to a crystal that really has none."], "caution": "The crystal's structure or ground state is in some doubt; see the notes after the results.", "structure": {"cell": {"a": 8.119, "b": 14.094, "c": 8.865, "beta": 107.95}, "sites": [["Rb", "2a", 0, 0, 0], ["Rb", "4g", 0, 0.3369, 0], ["Ac", "2d", 0, 0.5, 0.5], ["Np", "4h", 0, 0.1673, 0.5], ["Te", "4i", 0.2234, 0, 0.7085], ["Te", "8j", 0.243, 0.3275, 0.7103]], "relaxed_in": "r²SCAN+rVV10", "starting_structure": "a calculated one from the Alexandria database"}, "values": {"refractive_index_at_long_wavelengths": 2.39, "electronic_permittivity": 5.7, "refractive_index_at_589_nm": 2.78, "refractive_index_at_589_nm_by_polarisation": {"nearly perpendicular to the ab plane": 2.43, "at 5° from a": 2.76, "along b": 3.11}, "birefringence_at_long_wavelengths": 0.228, "birefringence_at_589_nm": 0.687, "abbe_number": null, "onset_of_direct_absorption_at_1_per_μm_eV": 2.14, "onset_above_band_gap_eV": 0.51, "onset_of_direct_absorption_at_10_per_μm_eV": 2.47, "direct_absorption_at_589_nm_per_μm": 0, "efficiency_of_an_ideal_solar_cell_0.5_μm_thick_by_direct_absorption_percent": 14.2}, "ground_state": {"method": "r²SCAN+rVV10", "program": "dft", "energy_above_hull_meV_per_atom": 5, "magnetic_order": "ferromagnetic", "kind_of_order_is_decided_in_this_method": false}, "notes_on_the_results": {"notes": ["Every transition is moved up by 0.85 eV, which makes the least direct gap 2.11 eV, as in HSE06. The band gap in HSE06 is 1.62 eV, and without phonons nothing is absorbed between the two.", "The transition across r²SCAN+rVV10's least direct gap, at the zone-boundary point k = (0, 1, 0), is allowed: its Kane energy 2|p|²/m is 1.05 eV, as a mean over polarisations. That is summed over the 2 transitions within about 0.03 eV of the lowest.", "Some polarisation reaches 1 per μm at 2.11 eV, and at 2.43 eV all of them do, a spread of 0.32 eV. The first polarisation lies along b and the last along c, 90° apart.", "Up to 9 eV, the mean ε₂, smoothed by 0.1 eV, has peaks of 2.4 at 2.6 eV, 5.6 at 4.5 eV and 8.2 at 6.5 eV.", "The mean index rises by 0.1252 from 656 to 486 nm, for an Abbe number of 14.3, which doesn't count, since the crystal absorbs at or near those wavelengths.", "Sunlight (AM1.5G) offers 24.7 mA/cm² above the band gap of 1.62 eV, of which a film 500 nm thick on a mirror, with no reflection at its front, absorbs 11.8 by direct transitions. With only the radiative loss of a perfect absorber with that gap, a film's efficiency would be 14.2%. With so indirect a gap a real film also absorbs with a phonon's help, as silicon does, and could be far more efficient.", "In a magnet one shift for all transitions is crude, and those within an ion's own shell, which colour many such crystals, are missing. With Np, spin–orbit coupling could lower the edge by anything from almost nothing to about 1.2 eV, and no value from this spectrum is corrected for that. If p, d or f levels of Np and Te form a band edge, spin–orbit coupling mixes them, which can shrink the spread between polarisations. r²SCAN+rVV10 misplaces the f levels of Np, so the transitions from or to them are unreliable.", "The remaining notes are on the crystal's structure and ground state.", "The magnetic order is undecided, since the states that were compared may fill their orbitals differently.", "The gap depends on the magnetic order: on the k-points of the final runs in r²SCAN+rVV10, an order with opposed spins at +2.2 meV per Np has a gap about 0.3 eV wider than the given order's."]}, "run_times": {"this_property": ["HSE06 single point with band energies, 2 runs (12 atoms, 12 k-points, bands at 5 k-points, spin-polarised): 5.8 to 9.7 min each on 32 vCPUs (Intel Xeon).", "PBEsol+U single point, 3 runs (12 atoms, 6 k-points, spin-polarised): 27 s to 8.7 min each on 4 vCPUs (Intel Xeon), summing to 10 min.", "PBEsol+U search for the lowest filling of the orbitals (12 atoms, 6 k-points, spin-polarised, light settings): 2.8 min on 4 vCPUs (Intel Xeon).", "r²SCAN+rVV10 single point with independent-particle optics (12 atoms, 128 k-points, 117 empty bands, k·p interpolation between the k-points, spin-polarised): 28 min on 32 vCPUs (Intel Xeon).", "r²SCAN+rVV10 single point with independent-particle optics (12 atoms, 128 k-points, 1 k-point for the optics, 58 empty bands, spin-polarised): 21 min on 16 vCPUs (Intel Xeon).", "Together these used 30 vCPU-hours."]}}